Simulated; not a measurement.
{"property": "core-level binding energies and their shifts (XPS)", "surface": "bare hexagonal La₂O₃(0001)", "species": "Hacac (acetylacetone (enol)), after a reaction on the surface. It is split into C5H7O2 (bonded to the surface's La) and H (bonded to the surface's O). Within the adsorbate 1 O–H bond opened. Within the slab 1 La–O bond formed.", "structure_from": "r²SCAN+rVV10 in our DFT code relaxed it, after a search with a learned potential. That search was for the whole adsorbate and met this product on the way, so other products may lie lower, and the barrier to it wasn't calculated. In that functional it lies at -1.92 eV from the clean slab and the free adsorbate.", "series": ["Core levels of the products of the adsorption of Hacac on bare oxides, changing the oxide", "Core levels of the products of the adsorption of Hacac on hexagonal La₂O₃(0001), changing how the surface is ended"], "slab": "The slab was cut from the bulk crystal, with 2 layers of five planes, of which the lowest is held. Its back is bare and relaxed. Here its cell has 56 O, 36 La, 5 C and 8 H in all, on 1.20 nm², which makes 0.83 of the added species per nm².", "definition": "A binding energy is the energy that takes one electron out of that atom's core shell, with the other electrons relaxed and the nuclei held, as in the main line of an X-ray photoelectron spectrum (XPS). It counts from the clean face's vacuum level, with the substrate's own lines held where they are on the clean face, as spectra are aligned in practice. A measured spectrum counts from the sample's Fermi level, and so lies several eV lower, so it's the distances between the lines here, the substrate's included, that compare with one. A shift is this line less the other, so that a positive one is a higher binding energy. Its initial-state part is the change in the depth of the shell's Kohn–Sham level without a hole, and its final-state part is the rest, which is negative where the hole is better screened. Satellites, multiplets and vibrations are left out.", "method": "Plane-wave PAW DFT in VASP 6.6.1, in r²SCAN, HSE06 and PBEsol, all on that one structure, with a cutoff of 450 eV, real-space projectors, Gaussian smearing of 0.05 eV, the Γ point, and the Coulomb kernel cut off across the vacuum. The PAW files are O, La, C and H. Each energy is the difference of two self-consistent total energies, with and without the hole (ΔSCF). The hole is spherical and has no spin, and the rest of the core is frozen. The runs have no spin. The electron leaves the slab. Our own classical correction turns the thin slab, with a hole in every cell, into a thick solid with one hole. It treats the hole as a charge in a layered dielectric (after Komsa and Pasquarello, Phys. Rev. Lett. 110, 095505, 2013), whose permittivity is the slab's own answer to a field in r²SCAN. With a hole the bands' fillings are held, with few or no empty bands, so VASP's warnings of too few bands and of their order are expected. The energy is minimised until a step gains under 3 meV, or for at most 16 steps (twice, if those still gain over 30), in PBEsol from the ground state's orbitals, and then in each other functional from the last one's. That aims at the state which grows out of the ground state, though where the hole pulls an empty level down, electrons can drift into it. Charges are Bader's, from critic2, and count the hole's own. They're only a rough guide to a shift, since a hole makes its atom's basin swell, and the border between two atoms of one element moves easily. So a species' gain of Bader electrons overstates what the hole draws from the slab, most of all where its atom is bonded to the surface. A bond here is a distance within about 0.4 Å of the sum of two covalent radii.", "scale": "The calculation gives only differences, so each functional is made to match one measured line of each element, which no shift depends on: O 1s at 539.9 eV in H2O gas (as given by Ozaki et al., 2016); C 1s at 290.84 eV in CH4 gas (as given by Wang and Chong, 2025).", "known_errors": "Our lab check was on OH, water and small molecules on oxides, half of them on TiO₂. r²SCAN missed 14 measured shifts between two lines of one element in one sample by 0.30 eV on average, or 11% of their mean size (HSE06 by 0.31 eV and PBEsol by 0.29 eV), and by 1.1 at most, and had the right sign in 14 of the 14 of 0.2 eV or more. It missed 4 distances between lines of unlike elements by 0.34 eV on average, or 0.16% (HSE06 by 0.26 eV and PBEsol by 0.53 eV), and by 0.5 at most. That met our own marks. It had no case like this one, with such a species on this sort of substrate, so these values' errors may be larger. On the molecules by which we chose the PAW files, r²SCAN's shifts differed on average from those of all-electron PySCF, whose whole core relaxes, by 0.03 eV for O (2%; 8 molecules; 0.05 eV in the final-state part alone) and 0.05 eV for C (1%; 10 molecules; 0.03 eV in the final-state part alone). In tests on a few insulators and semiconductors, a line moved by 0.03 eV on average and 0.16 at most with the holes twice as far apart, at the same coverage (21 holes, in PBEsol); by 0.03 eV on average and 0.10 at most with a thicker slab (9 holes, in PBEsol); by 0.01 eV on average and 0.08 at most with a finer k-mesh (15 holes, in PBEsol); by 0.03 eV on average and 0.13 at most with a cutoff of 600 eV and exact projectors (9 holes, in r²SCAN). Between our thin slabs of one compound, the distance of the substrate's own lines from each other varies by up to about 0.4 eV (0.7 in SrTiO₃). No shift of a surface species from a free molecule was checked against measurements, and such a one also has the error of the face's vacuum level. The lines are for this coverage, and include the field of the species in the other cells. In three PBEsol tests outside metals, a quarter of the coverage moved a line by 0.14 to 0.37 eV, or 14 to 27% of the species' change to the vacuum level. A line also depends on its structure: bonds 0.02 Å shorter moved one molecule's Hf 4f by 0.22 eV.", "not_calculated": "La's line, which charge transfer splits in two.", "substrate": {"about": "Its own lines are of a hole on one atom near the clean slab's middle, which is only 5 Å under its outermost atoms, moved by their initial-state shifts to the mean of that element's atoms there.", "doubt": "The energy of the hole in O was slow to settle, so such a line, and the shifts from it, are less sure.", "binding_energy_eV": {"O 1s": {"r²SCAN": 533.14, "HSE06": 533.09, "PBEsol": 533.43}}, "electronic_permittivity_in_the_slab's_middle_in_r²SCAN": 4.4, "change_of_the_vacuum_level_from_the_clean_face's_in_r²SCAN_eV": -0.57}, "lines": [{"line": "O 1s", "atom": "O1", "which_is": "O in C5H7O2, bonded to C, and to 3 La of the surface", "atoms_like_it_with_itself": 1, "bond_lengths_ang": {"C": [1.27], "surface La": [2.59, 2.96, 2.99]}, "height_over_the_clean_face's_outermost_heavy_atom_ang": 1.2, "doubt": "Its energy was slow to settle, as La₂O₃'s is without a hole too, and so is a little less sure.", "binding_energy_eV": {"r²SCAN": 536.15, "HSE06": 536.11, "PBEsol": 536.2}, "shifts": [{"from": "the substrate's own line", "eV": {"r²SCAN": 3.01, "HSE06": 3.02, "PBEsol": 2.77}, "initial-state_part_in_r²SCAN_eV": 2.03, "final-state_part_in_r²SCAN_eV": 0.98}, {"from": "free Hacac's O bonded to C", "eV": {"r²SCAN": -1.07, "HSE06": -1.08, "PBEsol": -1.13}, "initial-state_part_in_r²SCAN_eV": 0.38, "final-state_part_in_r²SCAN_eV": -1.45}], "in_r²SCAN": {"bader_charge_without_and_with_the_hole_e": [-1.25, -0.76], "species'_gain_of_bader_electrons_with_the_hole": 0.16, "correction_for_the_hole's_images_already_included_eV": 3.12}}, {"line": "C 1s", "atom": "C2", "which_is": "C in C5H7O2, bonded to O and 2 C", "atoms_like_it_with_itself": 2, "bond_lengths_ang": {"O": [1.27], "C": [1.41, 1.5]}, "height_over_the_clean_face's_outermost_heavy_atom_ang": 2.2, "doubt": "Its energy was slow to settle, as La₂O₃'s is without a hole too, and so is a little less sure.", "binding_energy_eV": {"r²SCAN": 291.69, "HSE06": 291.95, "PBEsol": 291.65}, "shifts": [{"from": "free Hacac's C bonded to O and 2 C (the mean of 2 such atoms, at 292.87 eV in r²SCAN)", "eV": {"r²SCAN": -1.18, "HSE06": -1.09, "PBEsol": -1.2}, "initial-state_part_in_r²SCAN_eV": 0.24, "final-state_part_in_r²SCAN_eV": -1.42}], "in_r²SCAN": {"bader_charge_without_and_with_the_hole_e": [0.78, -0.37], "species'_gain_of_bader_electrons_with_the_hole": 0.21, "correction_for_the_hole's_images_already_included_eV": 3.19}}, {"line": "O 1s", "atom": "O3", "which_is": "O in C5H7O2, bonded to C, and to 2 La of the surface", "atoms_like_it_with_itself": 1, "bond_lengths_ang": {"C": [1.27], "surface La": [2.58, 3.09]}, "height_over_the_clean_face's_outermost_heavy_atom_ang": 1.4, "doubt": "Its energy was slow to settle, as La₂O₃'s is without a hole too, and so is a little less sure.", "binding_energy_eV": {"r²SCAN": 536.14, "HSE06": 536.12, "PBEsol": 536.19}, "shifts": [{"from": "the substrate's own line", "eV": {"r²SCAN": 3.0, "HSE06": 3.03, "PBEsol": 2.76}, "initial-state_part_in_r²SCAN_eV": 2.0, "final-state_part_in_r²SCAN_eV": 1.0}, {"from": "free Hacac's O bonded to C", "eV": {"r²SCAN": -1.07, "HSE06": -1.07, "PBEsol": -1.14}, "initial-state_part_in_r²SCAN_eV": 0.35, "final-state_part_in_r²SCAN_eV": -1.42}], "in_r²SCAN": {"bader_charge_without_and_with_the_hole_e": [-1.26, -0.76], "species'_gain_of_bader_electrons_with_the_hole": 0.16, "correction_for_the_hole's_images_already_included_eV": 3.14}}, {"line": "C 1s", "atom": "C4", "which_is": "C in C5H7O2, bonded to H and 2 C", "atoms_like_it_with_itself": 1, "bond_lengths_ang": {"H": [1.08], "C": [1.41, 1.41]}, "height_over_the_clean_face's_outermost_heavy_atom_ang": 2.6, "doubt": "Its energy was slow to settle, as La₂O₃'s is without a hole too, and so is a little less sure.", "binding_energy_eV": {"r²SCAN": 289.04, "HSE06": 289.08, "PBEsol": 289.08}, "shifts": [{"from": "free Hacac's C bonded to H and 2 C", "eV": {"r²SCAN": -1.1, "HSE06": -1.08, "PBEsol": -1.16}, "initial-state_part_in_r²SCAN_eV": 0.21, "final-state_part_in_r²SCAN_eV": -1.31}], "in_r²SCAN": {"bader_charge_without_and_with_the_hole_e": [0.02, -1.24], "species'_gain_of_bader_electrons_with_the_hole": 0.15, "correction_for_the_hole's_images_already_included_eV": 3.24}}, {"line": "C 1s", "atom": "C5", "which_is": "C in C5H7O2, bonded to 3 H and C", "atoms_like_it_with_itself": 2, "bond_lengths_ang": {"H": [1.09, 1.09, 1.09], "C": [1.5]}, "height_over_the_clean_face's_outermost_heavy_atom_ang": 3.0, "doubt": "Its energy was slow to settle, as La₂O₃'s is without a hole too, and so is a little less sure.", "binding_energy_eV": {"r²SCAN": 289.93, "HSE06": 290.02, "PBEsol": 289.87}, "shifts": [{"from": "free Hacac's C bonded to 3 H and C (the mean of 2 such atoms, at 291.05 eV in r²SCAN, which lie from 290.88 to 291.21)", "eV": {"r²SCAN": -1.12, "HSE06": -1.07, "PBEsol": -1.17}, "initial-state_part_in_r²SCAN_eV": 0.06, "final-state_part_in_r²SCAN_eV": -1.18}], "in_r²SCAN": {"bader_charge_without_and_with_the_hole_e": [-0.04, -1.11], "species'_gain_of_bader_electrons_with_the_hole": 0.13, "range_of_the_like_atoms'_initial-state_shifts_from_this_one_eV": [0.0, 0.06], "correction_for_the_hole's_images_already_included_eV": 3.33}}, {"line": "O 1s", "atom": "O6", "which_is": "surface O bonded to H and 3 La", "atoms_like_it_with_itself": 1, "bond_lengths_ang": {"H": [0.96], "La": [2.47, 2.61, 2.62]}, "height_over_the_clean_face's_outermost_heavy_atom_ang": 0.4, "doubt": "Its energy was slow to settle, as La₂O₃'s is without a hole too, and so is a little less sure.", "binding_energy_eV": {"r²SCAN": 535.81, "HSE06": 535.84, "PBEsol": 535.84}, "shifts": [{"from": "the substrate's own line", "eV": {"r²SCAN": 2.67, "HSE06": 2.74, "PBEsol": 2.41}, "initial-state_part_in_r²SCAN_eV": 1.33, "final-state_part_in_r²SCAN_eV": 1.34}], "in_r²SCAN": {"bader_charge_without_and_with_the_hole_e": [-1.39, -0.84], "correction_for_the_hole's_images_already_included_eV": 2.93}}, {"line": "O 1s", "atom": "O7", "which_is": "surface O bonded to 4 La", "atoms_like_it_with_itself": 1, "bond_lengths_ang": {"La": [2.34, 2.34, 2.35, 2.57]}, "height_over_the_clean_face's_outermost_heavy_atom_ang": -1.0, "doubt": "Its energy was slow to settle, as La₂O₃'s is without a hole too, and so is a little less sure.", "binding_energy_eV": {"r²SCAN": 533.0, "HSE06": 532.97, "PBEsol": 533.29}, "shifts": [{"from": "the substrate's own line", "eV": {"r²SCAN": -0.14, "HSE06": -0.12, "PBEsol": -0.13}, "initial-state_part_in_r²SCAN_eV": -0.27, "final-state_part_in_r²SCAN_eV": 0.13}], "in_r²SCAN": {"bader_charge_without_and_with_the_hole_e": [-1.35, -0.84], "correction_for_the_hole's_images_already_included_eV": 2.81}}], "agreement_of_the_functionals": {"shifts_whose_sign_they_agree_on": 9, "shifts_whose_sign_they_disagree_on": 0, "their_mean_span": "0.14 eV, or 9% of the shifts' mean size"}, "clean_face's_top_atoms'_binding_energies_in_r²SCAN_eV": ["O bonded to 3 La, 0.0 Å deep: 533.11", "O bonded to 6 La, 2.1 Å deep: 532.89"], "structure": {"about": "In Å, with z along the outward normal. The atoms with lines are numbered, and the rest of the species and the slab's nearest atoms follow.", "cell_ang": [[11.786, 0.0, 0.0], [-5.893, 10.207, 0.0], [0.0, 0.0, 25.0]], "atoms": ["O1 0.00 0.00 0.00", "C2 0.74 0.28 1.00", "O3 1.45 -2.49 0.17", "C4 1.82 -0.51 1.44", "C5 0.40 1.53 1.76", "O6 -0.28 -4.37 -0.79", "O7 1.84 -0.84 -2.16", "C 2.10 -1.83 1.05", "C 3.21 -2.56 1.75", "H -0.54 1.37 2.28", "H 0.23 2.34 1.04", "H 1.17 1.81 2.48", "H 2.42 -0.10 2.25", "H 3.70 -3.25 1.06", "H 3.94 -1.88 2.19", "H 2.78 -3.17 2.55", "H 0.00 -4.15 0.11", "La 3.79 -2.10 -1.81", "La 1.77 1.48 -1.85", "O -0.18 2.63 -1.25", "La -0.19 -1.93 -1.73", "O 3.79 -4.33 -1.11", "La -2.23 -5.47 -1.83", "La 1.76 -0.87 -4.72", "La 1.86 -5.48 -1.79", "O -2.26 -0.97 -1.27", "O 4.05 0.46 -3.37", "O -0.46 0.37 -3.31", "O 1.72 -3.50 -3.25", "La -2.09 1.33 -1.67", "O -2.03 -3.28 -3.24", "O -0.22 -6.47 -3.23"]}, "run_times": ["the ground state of a slab in VASP, in PBEsol and then r²SCAN and then HSE06, with its answer to a field (105 atoms): 3,063 s on 16 vCPUs (AMD EPYC).", "a core hole of a slab in VASP, in PBEsol and then r²SCAN and then HSE06, 7 runs (105 atoms): 1,407 to 2,095 s each on 16 vCPUs (AMD EPYC, Intel Xeon)."]}